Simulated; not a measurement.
{"formula": "BaRh2Ge4S6", "space_group": "Pbca", "property": "point defect", "of": {"defect": "N on S's site", "site": ["S", "8c", 0.0119, 0.1135, 0.9625]}, "method": {"name": "HSE06 supercell at one k-point, with the atoms held where r²SCAN left them after a search in PBEsol, and corrected for its size", "program": "VASP 6.6.1, with our DFT code for the band gap and the permittivities, our DFT code for the step to the valence-band top, and pydefect 0.10.1 for the correction", "known_error": "Only two deep acceptors' levels were checked, which were 0.06 and 0.13 eV deeper than measured; it binds localised holes less deeply than our study in r²SCAN, by up to 2 eV in the widest gaps. Any check of this hybrid's levels against measurement, here or in the notes, used r²SCAN's step from the supercell's highest filled level to the valence-band top. None was repeated with the hybrid's own step, which is used here. That step is calculated in our DFT code, and is taken to be the same in VASP."}, "notes": ["Charges from +1 to −1 were calculated, in a supercell of 104 atoms whose images lie 8.4 Å apart. There, at one mean-value k-point, away from Γ, VASP relaxed twelve defect structures with PBEsol, and then, with r²SCAN, the best at each charge that the defect held. A relaxation stops, often at its first step in the second functional, once it is predicted to gain under 4 meV more in the first or 8 meV in the second, and that gain is counted. One that runs out of steps may have up to 50 meV left. The size correction (after Kumagai and Oba) uses a static permittivity of 16.2 to 18.6 by axis. Of three sites it is on the one that is lowest at a charge of −1, by 1.68 and 1.70 eV in PBEsol. Its other charges were started only there, and on another site its levels may differ.", "Only the nearest neighbours are listed, so longer bonds may be left out.", "The remaining notes are on the crystal's structure and ground state.", "The gap in r²SCAN is typically 20 to 30% too narrow, by our tests."], "caution": "Some of these results are doubtful; see the notes after them.", "structure": {"cell": {"a": 5.93, "b": 29.333, "c": 5.989}, "sites": [["Ba", "4a", 0, 0, 0], ["Rh", "8c", 0.0126, 0.2005, 0.4953], ["Ge", "8c", 0.0815, 0.6234, 0.9187], ["Ge", "8c", 0.1101, 0.6841, 0.3799], ["S", "8c", 0.0041, 0.5516, 0.0044], ["S", "8c", 0.0119, 0.1135, 0.9625], ["S", "8c", 0.1258, 0.2233, 0.8813]], "relaxed_in": "r²SCAN", "starting_structure": "a measured one from the Crystallography Open Database"}, "values": {"host_band_gap_eV": 2.06, "stable_charges": [1, 0, -1], "further_charges_may_be_stable": true, "transition_levels": [{"charges": "+1/0", "above_valence_band_eV": null, "below_conduction_band_eV": null}, {"charges": "0/-1", "above_valence_band_eV": null, "below_conduction_band_eV": null}]}, "ground_state": {"method": "r²SCAN", "program": "our DFT code", "energy_above_hull_meV_per_atom": 13, "magnetic_order": "none"}, "notes_on_the_results": {"notes": ["VASP then ran HSE06 on four of the defect's structures and on the perfect cell, with the atoms held. Those are the states that were stable in r²SCAN or might become so, and the hybrid hasn't tested any other charge. The valence-band top is the perfect cell's highest level, moved by HSE06's own step from its k-point to the true top, and the gap of 2.1 eV is HSE06's by our DFT code. The step from the perfect cell's highest filled level to the valence-band top is 0.36 eV, by two HSE06 runs in our DFT code on r²SCAN's structures: the perfect supercell at its one k-point, and the crystal's own cell on a k-mesh. Having only one k-point shifts that level, usually downwards through the exact exchange, and counting the step from it cancels that error.", "As the Fermi level rises through the gap, the defect's charge goes from +1 to 0, then −1.", "At a charge of −1, it has 3 Ge at 1.93 to 2.00 Å, where S had 3 Ge at 2.37 to 2.44 Å, and lies 0.3 Å off the site. At a charge of 0, with one unpaired electron and 65% of the atoms' spin on two Rh and one S, it has 3 Ge at 1.93 to 1.99 Å, where S had 3 Ge at 2.37 to 2.44 Å, and lies 0.3 Å off the site. At a charge of +1, it has 1 S at 1.81 Å and 2 Ge at 1.91 to 2.01 Å, where S had 3 Ge at 2.37 to 2.44 Å (of which 1 Ge is now 3.55 Å away), and lies 1.0 Å off the site, and one S atom has moved 0.7 Å towards the defect's site.", "No starting structure put a second hole into the first one's distortion, so a state with two may lie lower than any here, which would deepen its level or add one.", "The charge 0 came out stable by no more than this method's error, so it may not be stable at all. The level (+1/0) lies so near the valence-band top that the charge +1 may not be stable.", "With two or more holes, this defect may have a lower structure than the search found, since the atoms around it can then bond or move in more ways than were tried. So the values that this is likeliest to change aren't given, and the others are for the structures that were found."]}, "run_times": {"this_property": ["Our DFT code, r²SCAN single point (52 atoms, 18 k-points): 15 s on 16 vCPUs (AMD EPYC).", "Our DFT code, HSE06 single point with band energies (52 atoms, 9 k-points, bands at 2 k-points): 5.7 min on 32 vCPUs (AMD EPYC).", "Our DFT code, r²SCAN single point with band energies (52 atoms, 25 k-points, bands at 4 k-points): 20 s on 16 vCPUs (AMD EPYC).", "Our DFT code, r²SCAN DFPT Γ-point phonons, permittivity and Born charges with their ground state (52 atoms, 25 k-points, further k-points of its own for the field's response): 12 min on 16 vCPUs (AMD EPYC).", "pydefect, finite-size charge corrections, 36 runs: 2 to 10 s each on 4 vCPUs, summing to 2.8 min.", "Our DFT code, HSE06 single point of the perfect supercell for the step to the valence-band top (104 atoms, 1 k-point): 59 s on 16 vCPUs (Intel Xeon).", "Our DFT code, HSE06 single point with band edges for the step to the valence-band top (52 atoms, 25 k-points): 2.9 min on 16 vCPUs (Intel Xeon).", "Its runs, timed or not, include those on the perfect crystal, and the semilocal search for the defect's structures."]}}